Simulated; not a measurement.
{"formula": "NbRh3", "space_group": "Pm-3m", "property": "phonon spectrum", "method": {"name": "harmonic phonons by finite displacements in r²SCAN", "program": "The DFT code for the forces and phonopy 4.13 for the interpolation, with our own scripts for the force constants and sums", "known_error": "In our tests on crystals that r²SCAN makes metals without moments, the entropy at 298 K was typically 2% from the measured one and at worst 13% too low (13 crystals), the highest optical frequency at Γ, without any longitudinal shift, typically 4% and at worst 14% (14), and the zone's boundary wasn't tested."}, "notes": ["The force constants are from frozen waves at 5 distinct wavevectors, on a superlattice that is at least 10 Å across.", "The electrons are smeared by 0.15 eV, which weakens any anomaly that comes from the Fermi surface.", "The sums over the modes are given whether or not the crystal survives to each temperature, and leave out anharmonicity, thermal expansion and the electrons' part.", "The k-points can move a metal's low modes far: in our tests a denser mesh raised one by half in one metal, and made a large imaginary one real in another.", "An instability that the Fermi surface causes between the calculated wavevectors could be missed, as could a weak one to a uniform strain.", "The Debye temperature is that of a Debye spectrum with the same mean frequency, and can lie far from the usual one, which rests on the sound waves.", "The dispersion's lines are in the reciprocal axes of the conventional cell, and run from Γ up to the wave that doubles the primitive cell. A point with * is interpolated, which is least sure for the lowest branches, and can make a real mode imaginary.", "The remaining notes are on the crystal's structure and ground state.", "A real form can lie above another if it is made at high pressure or temperature. DFT can also misrank two forms, as r²SCAN puts rutile above anatase, and hcp Co above bcc."], "caution": "The crystal's structure or ground state is in some doubt; see the notes after the results.", "values": {"has_imaginary_modes": false, "highest_frequency_cm-1": 257, "optical_frequencies_at_gamma_cm-1": [148, 148, 148, 172, 172, 172, 219, 219, 219], "frequencies_at_zone_boundary_cm-1": {"R": [104, 104, 104, 119, 119, 119, 149, 149, 199, 199, 199, 257], "M": [130, 153, 153, 164, 169, 169, 181, 187, 192, 192, 218, 245], "X": [137, 137, 142, 142, 165, 165, 176, 191, 211, 222, 222, 227]}, "dispersion_cm-1": {"(ζ, 0, 0)": {"ζ = 0": [0, 0, 0, 148, 148, 148, 172, 172, 172, 219, 219, 219], "ζ = 1/8*": [43, 43, 69, 150, 150, 159, 172, 172, 173, 219, 219, 221], "ζ = 1/4*": [82, 82, 128, 156, 156, 168, 168, 174, 185, 220, 220, 225], "ζ = 3/8*": [114, 114, 156, 156, 163, 163, 171, 175, 208, 221, 221, 226], "ζ = 1/2": [137, 137, 142, 142, 165, 165, 176, 191, 211, 222, 222, 227]}, "(ζ, ζ, 0)": {"ζ = 0": [0, 0, 0, 148, 148, 148, 172, 172, 172, 219, 219, 219], "ζ = 1/8*": [48, 60, 100, 152, 154, 166, 168, 171, 176, 217, 219, 225], "ζ = 1/4*": [90, 110, 157, 164, 164, 168, 169, 184, 191, 209, 215, 235], "ζ = 3/8*": [122, 147, 148, 164, 169, 172, 176, 195, 196, 202, 210, 241], "ζ = 1/2": [130, 153, 153, 164, 169, 169, 181, 187, 192, 192, 218, 245]}, "(ζ, ζ, ζ)": {"ζ = 0": [0, 0, 0, 148, 148, 148, 172, 172, 172, 219, 219, 219], "ζ = 1/8*": [62, 62, 122, 155, 155, 163, 172, 176, 176, 217, 217, 228], "ζ = 1/4": [103, 103, 144, 155, 155, 181, 183, 183, 202, 202, 204, 242], "ζ = 3/8*": [117, 117, 126, 132, 132, 148, 164, 164, 197, 197, 210, 252], "ζ = 1/2": [104, 104, 104, 119, 119, 119, 149, 149, 199, 199, 199, 257]}}, "density_of_states": {"bin_width_cm-1": 20, "percent_of_modes": [0, 0, 0, 1, 2, 5, 11, 18, 22, 15, 16, 5, 4]}, "mean_frequency_cm-1": 172, "mean_frequency_by_element_cm-1": {"Nb": 166, "Rh": 174}, "debye_temperature_of_the_mean_frequency_K": 330, "widest_gap_cm-1": 0, "zero_point_energy_meV_per_atom": 32.0, "vibrational_free_energy_meV_per_atom": {"50 K": 32, "100 K": 29, "200 K": 13, "298 K": -14, "600 K": -141, "1000 K": -368}, "vibrational_entropy_J_per_K_mol_atoms": {"50 K": 1.7, "100 K": 8.7, "200 K": 22.0, "298 K": 31.1, "600 K": 48.0, "1000 K": 60.6}, "isochoric_heat_capacity_J_per_K_mol_atoms": {"50 K": 5.2, "100 K": 15.4, "200 K": 21.9, "298 K": 23.5, "600 K": 24.6, "1000 K": 24.8}, "isochoric_specific_heat_at_298_K_J_per_g_K": 0.234, "mean_on_site_force_constant_N_per_m": {"Nb": 156, "Rh": 193}, "rms_displacement_along_one_axis_at_298_K_Å": {"Nb": 0.058, "Rh": 0.056}, "rms_displacement_along_one_axis_at_0_K_Å": {"Nb": 0.034, "Rh": 0.032}}, "structure": {"cell": {"a": 3.866}, "sites": [["Nb", "1a", 0, 0, 0], ["Rh", "3c", 0, 0.5, 0.5]], "relaxed_in": "r²SCAN", "starting_structure": "a measured one from the Crystallography Open Database"}, "ground_state": {"method": "r²SCAN", "program": "dft", "energy_above_hull_meV_per_atom": 7, "magnetic_order": "none"}, "notes_on_the_results": {"notes": ["The zone's boundary is listed only where a wave doubles the cell. The softest mode there has 86% of its kinetic energy on Nb and 14% on Rh. Nb moves furthest.", "The spectrum has no gap wider than 6 cm⁻¹.", "The remaining notes are on the crystal's structure and ground state.", "The crystal lies 7 meV per atom above another structure of this formula, one from the Materials Project in space group P6_3/mmc."]}, "run_times": {"this_property": ["r²SCAN single point (4 atoms, 3,456 k-points): 4 s on 4 vCPUs (AMD EPYC).", "r²SCAN single point, 8 runs: from 21 s (4 atoms, 3,456 k-points) to 2.7 min (16 atoms, 864 k-points) on 16 vCPUs, summing to 8.4 min.", "phonopy, phonon spectrum and thermal properties from given force constants (4 atoms): 1 s on 4 vCPUs (Intel Xeon).", "phonopy, phonon density of states from given force constants (4 atoms): 1 s on 4 vCPUs (Intel Xeon).", "phonopy, phonon dispersion from given force constants (4 atoms): 1 s on 4 vCPUs (Intel Xeon).", "Together these used 2.2 vCPU-hours."]}}